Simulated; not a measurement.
{"formula": "LaAcInN3", "space_group": "P2_1/m", "property": "spin–orbit splittings at the band edges", "method": {"name": "r²SCAN with spin–orbit coupling", "program": "dft", "known_error": "In our tests on 11 semiconductors with no atom heavier than tellurium, r²SCAN's split-off energies were typically 5% under the measured ones (in Carrier and Wei, arXiv:cond-mat/0403409), while its gaps are usually too narrow, and its spin splittings have had only one test against measurement (Sakano et al., arXiv:1205.3005)."}, "notes": ["The bands, and so the gap, were made self-consistent with spin–orbit coupling, with no atom moved.", "The crystal has an inversion, which with time reversal keeps every level twofold, so no band's spins are split.", "Coordinates of k are in the reciprocal axes of the conventional cell.", "The remaining notes are on the crystal's structure and ground state.", "The gap in r²SCAN is typically 20 to 30% too narrow, by our tests."], "structure": {"cell": {"a": 6.279, "b": 3.614, "c": 9.186, "beta": 96.15}, "sites": [["La", "2e", 0.2435, 0.25, 0.4537], ["In", "2e", 0.8153, 0.25, 0.8429], ["Ac", "2e", 0.6838, 0.25, 0.1819], ["N", "2e", 0.0343, 0.25, 0.6726], ["N", "2e", 0.2609, 0.25, 0.034], ["N", "2e", 0.5329, 0.25, 0.6603]], "relaxed_in": "r²SCAN", "starting_structure": "a calculated one from the Alexandria database"}, "values": {"r²SCAN_gap_without_the_coupling_eV": 1.24, "r²SCAN_gap_with_the_coupling_eV": 1.25, "valence_top_at": "zone-boundary point k = (0, 0, 0.5)", "conduction_bottom_at": "near k = (0.04, 0, −0.11)", "valence_spin_splitting_meV": 0, "valence_spin_splitting_coefficient_α_eV_Å": 0, "conduction_spin_splitting_meV": 0, "conduction_spin_splitting_coefficient_α_eV_Å": 0}, "ground_state": {"method": "r²SCAN", "program": "dft", "energy_above_hull_meV_per_atom": 0, "magnetic_order": "none"}, "notes_on_the_results": {"notes": ["Without the coupling, the valence edge at the zone-boundary point k = (0, 0, 0.5) has three levels within 216 meV. With it, the second pair of levels there lies 93 meV lower than the first, and the third 290 meV lower. The closest fit to one threefold level has a split-off energy of 200 meV. That doesn't count as a value, since the fit misses one of the levels by 30 meV.", "Without the coupling, the conduction edge isn't a threefold level that lies clear of the other bands, so it gets no split-off energy."]}, "run_times": {"this_property": ["r²SCAN+SOC single point with band energies (12 atoms, 48 k-points, with a search for the band edges over many further k-points): 6.2 min on 16 vCPUs (Intel Xeon)."]}}